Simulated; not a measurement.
{"property": "capture of carriers at a defect's level", "host": "Hf₀.₅Zr₀.₅O₂ in hafnia's polar orthorhombic form, with Hf and Zr in alternate (001) planes", "formula": "HfZrO4", "space_group": "Pc", "defect": "La on a site of Zr next to a vacancy of O", "symbol": "La_Zr–v_O", "level": "(+1/0)", "lies_on": "site 1 of O's 4 kinds (1 Hf and 2 Zr at a mean 2.11 Å in the crystal)", "series": ["Capture at the levels of La_Zr–v_O in Hf₀.₅Zr₀.₅O₂ in hafnia's polar orthorhombic form, with Hf and Zr in alternate (001) planes", "Capture at the (+1/0) level of La_Zr in Hf₀.₅Zr₀.₅O₂ in hafnia's polar orthorhombic form, with Hf and Zr in alternate (001) planes, alone and with a neighbouring defect", "Capture at the (+1/0) level of v_O in Hf₀.₅Zr₀.₅O₂ in hafnia's polar orthorhombic form, with Hf and Zr in alternate (001) planes, alone and with a neighbouring defect"], "method": "Every value is calculated by DFT, and not measured, in our plane-wave PAW DFT code. Each is under its method's name: the screened hybrid HSE06; DD-r²SCAN, which is r²SCAN with a share of 1/ε∞ = 0.205 of unscreened exact exchange; the middle-range hybrid HISS; or plain r²SCAN, whose gap is too narrow. The cell has 144 sites, on r²SCAN's lattice, with one mean-value k-point and smooth cutoffs centred on 510 eV (HSE06 and HISS) and 540 eV (DD-r²SCAN and r²SCAN). Each charge's start came from a search of many sites, shapes and spins in r²SCAN and HSE06, on an earlier build. HSE06 relaxed those starts. To find two states that a downhill path joins, one charge's structure is then given the other charge and relaxed. Each method relaxed both states at those spins, and followed each along the line through the minima, with closed shells kept unpolarised. Lower electronic states were searched for at both minima's structures, and not at the other points. The points take a looser SCF tolerance than the default, which moved a test's energy by under 0.2 meV. Where the carrier leaves its orbital on the defect, the difference of the two curves is extended as a straight line. Levels have Kumagai and Oba's correction (Phys. Rev. B 89, 195205), and count from that method's own band edges. The ions beyond the cell are added, as a second vibration that a point charge displaces, to the relaxation energies, Huang–Rhys factors, light, barriers and cross-sections. Cross-sections follow Alkauskas, Yan and Van de Walle (Phys. Rev. B 90, 075202), on each method's anharmonic curves. All take HSE06's electron–phonon coupling with the bands within 26 meV of the edge, uncorrected for the cell's charge, and a point charge's Sommerfeld factor at HSE06's harmonic mean mass. That analysis is by our own code. There is no spin–orbit coupling, dispersion term, vibrational entropy or narrowing of the gap by vibrations.", "lab_check": {"result": "This kind missed most of the marks that were set before it was compared with measurements. Only its levels passed. The figures are HSE06's, mostly for Si, Ge and GaN, and no gate oxide or silicon nitride was checked.", "levels": "Passed in HSE06 and DD-r²SCAN, and missed in the other two. 55 of 57 were found, and missed by 0.13 eV on average (10% of the gap), and by up to 0.67. DD-r²SCAN's missed by 0.13, HISS's by 0.18 and r²SCAN's by 0.28. Differences within a host missed by 0.14 eV, which is 90% of their mean size, though those over 0.2 eV had the right sign in 93% of pairs. The only three in oxides (Ga₂O₃ and ZnO) were all about 0.4 eV too shallow (34 to 71% of their depth). HSE06's gaps of GaN and AlN are 8% too narrow, and the other hybrids' 5 to 16% too wide. Oxides' gaps may be further off.", "relaxation_energies": "Missed. 20 were too large by 0.17 eV on average (53% of the measured mean), as an offset and not a factor, and the other hybrids' were larger still. In GaN about 0.07 eV of that comes from how the measured ones are defined. Changes within a host were good to 28%, and those over 0.1 eV had the right sign in 96% of pairs. Ten phonon energies were 37% too low, largely as they leave out the ions beyond the cell.", "light": "Missed. All 16 energies were too low, by 0.45 eV on average (17%; DD-r²SCAN's missed by 12% and HISS's by 11%) and by up to 1.3 in ZnO, though changes over 0.2 eV within a host all had the right sign. Ten widths in GaN were within 11% on average, but their order was unreliable.", "cross_sections": "Missed badly. 30 of 44 got a value. The 16 that release under three times their relaxation energy were off by a median factor of 10, and by up to 10⁵. The other 14 were off by a median factor of about 6,000, and by up to 10¹⁰ or more, nearly all too low, as were all 7 at attractive centres.", "barriers": "Missed. The cross-sections' own had a value for only 11, which missed by 0.02 eV on average, or as much as their size. Of the 16 classical barriers on the curves, 8 were under 0.1 eV, and the rest were 0.12 to 2.3 eV. So a high barrier or a small cross-section here doesn't show that the real capture is slow."}, "known_error": "A random sample, of 69 levels of 25 defects, was repeated in HSE06 in a cell about twice as large, at one k-point. In gaps over 2 eV the levels moved by 0.3% of the gap on average, the relaxation energies by 1.5% of their mean and the barriers by 5% of theirs. In narrower gaps those were 1.3%, 7% and 27%, the last mostly in a few cases. Cross-sections typically moved under twofold, but at worst by over 10⁵ (in Ge). By the later, fuller set of those repeats, about one in nine distances between the minima, and one in seven Huang–Rhys factors, moved by 10% or more. Searching 26 crossings in all coordinates changed their barriers by about 20% of their mean, and lowered 5 by over 0.1 eV. In a small cell, VASP's HSE06 repeated 172 sums of the two relaxation energies to 0.3% of their mean in the wider gaps, and to 0.5% in the narrower. In one more it ended in another electronic state, and was 55% higher. A barrier that rests on an extended curve is rough. Searching 61 defects again, with three times the random moves, found a lower state at 7 of their 183 stable charges (4%).", "definitions": "Q is the mass-weighted distance along the straight line from the higher charge's minimum (x = 0) to the lower's (x = 1). A charge's relaxation energy is its energy at the other's structure above its own minimum. Its phonon energy is from the cell's curvature along Q about that minimum, and its Huang–Rhys factor counts the phonons in its relaxation. A barrier on the curves is the least classical energy at which the two states meet, with the carrier at its band's edge. Tunnelling or a crossing off the line can make a real activation energy far lower, and a repulsive centre's field adds to it. Marcus's is (released − λ)²/4λ, for the mean relaxation energy λ, where the two are within twofold. A capture is inverted if it releases more than the final charge's relaxation energy. Light's energies are vertical ones, between the level and that band's edge. They're given where they lie in the gap and both charges keep the carrier on the defect, and don't show that it glows. A width is at half height, for a Gaussian. It takes one vibration along the line for all those in the cell, and so is narrower than they would give wherever soft and stiff ones both take part. A cross-section is for direct capture by many phonons alone, into one final structure, and is the coefficient over √(3kT/m), with the density-of-states mass. It leaves out capture through excited or hydrogen-like states, other vibrations, Auger capture and light, so a real one can be far larger. The carrier is taken to be in its band, though many oxides trap holes by themselves. A host's atom between the sites, with an empty site beside it, has sometimes just swung aside by about 1 Å, with its bonds whole. A small v is a vacancy.", "notes_with_values_in_HSE06_unless_they_name_another_method": ["In this host HSE06 traps a hole with no defect, about 0.35 eV from its band's edge. So a defect binds one only by as much as its level is deeper than that."], "band_gap_eV": {"HSE06": 5.62, "DD-r²SCAN": 6.33, "HISS": 6.49, "r²SCAN": 4.47}, "level_above_valence_band_eV": {"HSE06": 3.94, "DD-r²SCAN": 4.28, "HISS": 4.56, "r²SCAN": 3.15}, "distance_between_the_minima_u½Å": {"HSE06": 2.9, "DD-r²SCAN": 2.94, "HISS": 2.97, "r²SCAN": 2.91}, "longest_move_of_an_atom_Å": {"HSE06": 0.28, "DD-r²SCAN": 0.29, "HISS": 0.29, "r²SCAN": 0.28}, "part_of_each_relaxation_energy_from_ions_beyond_the_cell_eV": 0.29, "states": [{"charge": 1, "net_spin_μB": 0, "structure_in_HSE06": "One La lies on a 7-fold site of Zr, with 7 O at 2.28 to 2.76 Å. A 3-fold site of O is empty, 1.86 Å from the La.", "relaxation_energy_eV": {"HSE06": 1.1, "DD-r²SCAN": 1.13, "HISS": 1.19, "r²SCAN": 1.04}, "phonon_energy_meV": {"HSE06": 28, "DD-r²SCAN": 28, "HISS": 29, "r²SCAN": 27}, "Huang_Rhys_factor": {"HSE06": 32.0, "DD-r²SCAN": 33.0, "HISS": 35.0, "r²SCAN": 31.0}}, {"charge": 0, "net_spin_μB": 1, "structure_in_HSE06": "One La lies on a 7-fold site of Zr, with 7 O at 2.30 to 2.81 Å. A 3-fold site of O is empty, 1.83 Å from the La.", "relaxation_energy_eV": {"HSE06": 1.13, "DD-r²SCAN": 1.17, "HISS": 1.22, "r²SCAN": 1.06}, "phonon_energy_meV": {"HSE06": 30, "DD-r²SCAN": 30, "HISS": 31, "r²SCAN": 29}, "Huang_Rhys_factor": {"HSE06": 31.0, "DD-r²SCAN": 33.0, "HISS": 34.0, "r²SCAN": 30.0}}], "electron_capture": {"reaction": "La_Zr–v_O(+1) + e⁻ → La_Zr–v_O(0)", "centre": "attractive", "energy_released_eV": {"HSE06": 1.67, "DD-r²SCAN": 2.06, "HISS": 1.93, "r²SCAN": 1.32}, "barrier_rests_on_an_extended_curve_in": "HSE06 and r²SCAN", "barrier_on_the_curves_eV": {"HSE06": 0.07, "r²SCAN": 0.02}, "Marcus's_barrier_eV": {"HSE06": 0.07, "DD-r²SCAN": 0.18, "HISS": 0.11, "r²SCAN": 0.02}, "emitted_light_eV": {"HSE06": 0.55, "DD-r²SCAN": 0.89, "HISS": 0.72, "r²SCAN": 0.26}, "its_width_at_0_K_eV": {"DD-r²SCAN": 0.51, "HISS": 0.52}, "absorbed_light_that_frees_the_carrier_eV": {"HSE06": 2.77, "DD-r²SCAN": 3.19, "HISS": 3.12, "r²SCAN": 2.36}, "doubts_on_the_cross_section": "A value over 2.4e-14 cm² passes what s-wave scattering allows at 300 K, so it only shows that the capture is very fast.", "direct_multiphonon_cross_section_at_300_K_cm²": {"HSE06": 1.3e-14, "DD-r²SCAN": 7.9e-16, "HISS": 4.3e-15, "r²SCAN": 5.1e-14}, "its_range_among_the_hybrids_in_decades": 1.2, "in_HSE06": {"coupling_eV_per_u½Å": 0.018, "coupling_taken_at": "La_Zr–v_O(0)", "Sommerfeld_factor_at_300_K": 9.2, "coefficient_at_300_K_cm³_per_s": 1.1e-07, "cross_section_cm²": {"150 K": 1.5e-14, "450 K": 1.2e-14}, "its_activation_energy_near_300_K_eV": 0.0}}, "hole_capture": {"reaction": "La_Zr–v_O(0) + h⁺ → La_Zr–v_O(+1)", "centre": "neutral", "energy_released_eV": {"HSE06": 3.94, "DD-r²SCAN": 4.28, "HISS": 4.56, "r²SCAN": 3.15}, "barrier_on_the_curves_eV": {"DD-r²SCAN": "over 2.5", "HISS": "over 2.5"}, "Marcus's_barrier_eV": {"HSE06": 1.8, "DD-r²SCAN": 2.12, "HISS": 2.35, "r²SCAN": 1.05}, "emitted_light_eV": {"HSE06": 2.84, "DD-r²SCAN": 3.14, "HISS": 3.38, "r²SCAN": 2.11}, "its_width_at_0_K_eV": {"HSE06": 0.51, "DD-r²SCAN": 0.51, "HISS": 0.52, "r²SCAN": 0.49}, "absorbed_light_that_frees_the_carrier_eV": {"HSE06": 5.07, "DD-r²SCAN": 5.44, "HISS": 5.78, "r²SCAN": 4.21}, "doubts_on_the_cross_section": "In HSE06 the capture releases over three times its relaxation energy, where one vibration gives far too little, and other routes usually take over. The coupling along the line is very weak, as it is where symmetry forbids it, so other vibrations, or a band just past the edge, may carry the capture.", "direct_multiphonon_cross_section_at_300_K_cm²": {"HSE06": "under 1e-24", "DD-r²SCAN": "under 1e-24", "HISS": "under 1e-24", "r²SCAN": "under 1e-24"}, "in_HSE06": {"coupling_eV_per_u½Å": 0.0004, "coupling_taken_at": "La_Zr–v_O(+1)", "Sommerfeld_factor_at_300_K": 1.0}}, "agreement_between_methods": {"the_level_lies": {"in the gap's upper half": "HSE06, DD-r²SCAN, HISS and r²SCAN"}, "the_lower_barrier_on_the_curves_is": {"the electron's": "HSE06, DD-r²SCAN, HISS and r²SCAN"}, "the_electron's_capture_is": {"inverted": "HSE06, DD-r²SCAN, HISS and r²SCAN"}, "the_hole's_capture_is": {"inverted": "HSE06, DD-r²SCAN, HISS and r²SCAN"}, "range_of_λ_among_the_hybrids_as_percent_of_its_mean": 8}, "atoms_in_HSE06": {"orbital_that_takes_the_carrier": "By Löwdin's projections at x = 0.5 and one k-point, which can make like atoms differ, it has 27% on La1 (mostly d), 26% on Hf1 (mostly d) and 19% on Zr1 (mostly d), and 3% on the half of the atoms that is furthest from the defect.", "bonds_and_near_distances_that_change_most_Å_from_+1_to_0": ["Hf1–Zr1 3.834 → 3.580", "Zr1–O12 2.886 → 3.110", "Hf2–O1 2.340 → 2.160", "Hf1–La1 3.844 → 3.708", "Zr1–La1 3.757 → 3.641", "Zr2–O1 2.432 → 2.340", "O11–Hf1 2.091 → 2.170", "Zr3–O8 2.336 → 2.272", "O7–La1 2.435 → 2.498"], "shortest_distances_between_a_vacancy's_neighbours_Å": ["Zr–La 3.76 → 3.64 (3.76 in the perfect crystal)", "Hf–Zr 3.83 → 3.58 (3.42 in the perfect crystal)", "Hf–La 3.84 → 3.71 (3.72 in the perfect crystal)"], "columns": "atom | place at x = 0, in Å from the defect's middle | move to x = 1, in Å | moments at x = 0 and 1, in μB | Bader charges likewise", "nearest_atoms": ["La1 | -0.35 0.78 0.38 | 0.02 -0.03 -0.02 | 0.00 0.23 | 2.17 2.04", "O1 | 1.08 -2.75 -0.91 | 0.03 -0.28 -0.04 | 0.00 0.04 | -1.41 -1.43", "O2 | 0.99 2.05 1.70 | 0.01 0.00 0.00 | 0.00 0.00 | -1.37 -1.38", "O3 | -2.33 -0.17 -0.44 | -0.01 0.00 -0.02 | 0.00 0.01 | -1.36 -1.36", "O4 | -1.13 -0.15 2.39 | 0.00 0.01 0.00 | 0.00 0.00 | -1.36 -1.37", "Hf1 | -0.21 -1.89 -2.39 | 0.04 0.04 0.10 | 0.00 0.27 | 2.72 2.44", "Zr1 | 2.35 -1.83 0.46 | -0.12 0.00 -0.10 | 0.00 0.22 | 2.70 2.56", "O5 | 1.19 2.04 -1.00 | 0.01 0.01 0.00 | 0.00 0.00 | -1.38 -1.38", "O6 | -1.61 2.36 -0.97 | 0.00 0.00 -0.01 | 0.00 0.00 | -1.39 -1.39", "O7 | -1.75 2.29 1.68 | -0.02 0.01 0.01 | 0.00 0.01 | -1.37 -1.38", "O8 | 2.80 -0.09 -0.43 | 0.07 0.01 0.03 | 0.00 0.02 | -1.38 -1.39", "O9 | 1.42 -0.65 1.95 | 0.04 -0.01 0.05 | 0.00 0.02 | -1.41 -1.41", "O10 | -1.48 -2.73 -0.95 | -0.02 -0.04 0.02 | 0.00 0.02 | -1.39 -1.40", "Zr2 | -0.49 -4.09 0.37 | 0.00 -0.02 -0.01 | 0.00 0.01 | 2.74 2.74", "O11 | -1.75 -2.77 -3.50 | 0.01 0.01 0.03 | 0.00 0.01 | -1.38 -1.39", "Hf2 | 2.50 -4.12 -2.17 | -0.01 -0.01 -0.03 | 0.00 0.01 | 2.78 2.78", "O12 | 4.10 -0.18 2.06 | 0.05 0.06 0.06 | 0.00 0.00 | -1.40 -1.39", "Zr3 | 4.77 0.93 0.34 | 0.01 0.00 0.01 | 0.00 0.00 | 2.74 2.74"]}, "curves_in_HSE06": {"columns": "x | Q in u½Å | the cell's energy in eV above its own minimum, of La_Zr–v_O(+1) | of La_Zr–v_O(0). Brackets mark a point that the curve leaves out, as one charge's electrons are changing their state there or before it, and a dash one that wasn't obtained.", "points": ["-1.81 | -5.27 | 2.604 | –", "-1.33 | -3.87 | 1.401 | –", "-0.87 | -2.53 | 0.599 | (2.129)", "-0.42 | -1.21 | 0.138 | (1.585)", "0.00 | 0.00 | 0.000 | 0.840", "0.25 | 0.73 | 0.050 | 0.485", "0.50 | 1.45 | 0.201 | 0.220", "0.75 | 2.18 | 0.455 | 0.056", "1.00 | 2.90 | 0.814 | 0.000", "1.40 | 4.06 | 1.603 | 0.148", "1.79 | 5.21 | 2.676 | 0.609", "2.20 | 6.38 | 4.041 | 1.407", "2.61 | 7.59 | 5.760 | 2.605"]}, "host_crystal": {"primitive_cell_Å": ["0.0000 5.0511 0.0000", "-0.0077 0.0000 5.0781", "5.2654 0.0000 -0.0080"], "supercell_matrix": [[-2, 1, -1], [1, -2, -1], [-1, -2, 1]], "nearest_image_Å": 12.5, "means_over_directions_in_r²SCAN": {"optical_permittivity": 4.88, "static_permittivity": 23.6, "mean_longitudinal_optical_phonon_meV": 83}, "masses_of_one_band_and_valley_in_HSE06": {"electron": {"density_of_states": 1.8, "harmonic_mean": 1.8}, "hole": {"density_of_states": 2.5, "harmonic_mean": 1.7}}}, "run_times": ["HSE06 relaxation and search for lower electronic states in our DFT code, 3 runs (143 atoms): 28 to 35 s each on one H100.", "HSE06 in our DFT code: both charges' relaxations, the points of both curves, and the searches for lower electronic states (143 atoms): 187 s on one H100.", "HSE06 relaxation of the perfect supercell, and band edges in the primitive cell, in our DFT code (144 atoms): 24 s on one H200.", "HSE06 electron–phonon couplings with the band edges in our DFT code (143 atoms): 135 s on one H100.", "DD-r²SCAN in our DFT code: both charges' relaxations, the points of both curves, and the searches for lower electronic states (143 atoms): 236 s on one H100.", "DD-r²SCAN relaxation of the perfect supercell, and band edges in the primitive cell, in our DFT code (144 atoms): 24 s on one H200.", "HISS in our DFT code: both charges' relaxations, the points of both curves, and the searches for lower electronic states (143 atoms): 366 s on one H100.", "HISS relaxation of the perfect supercell, and band edges in the primitive cell, in our DFT code (144 atoms): 34 s on one H200.", "r²SCAN in our DFT code: both charges' relaxations, the points of both curves, and the searches for lower electronic states (143 atoms): 1,022 s on 32 vCPUs (AMD EPYC 9755).", "r²SCAN relaxation of the perfect supercell, and band edges in the primitive cell, in our DFT code (144 atoms): 17 s on 32 vCPUs (AMD EPYC)."]}